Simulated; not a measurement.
{"formula": "ScPd4In3", "space_group": "I4/mmm", "property": "plasma frequency and Fermi velocity", "method": {"name": "r²SCAN", "program": "The DFT code and BoltzTraP2 26.3.1", "known_error": "In our tests on 28 metals, its plasma frequencies missed the measured ones by 13% in the median and were mostly too high, most of all in the magnets Fe and FeSn, at 1.7 and 2.6 times the measured."}, "notes": ["BoltzTraP2 interpolated the bands from 338 irreducible k-points. The sums over the Fermi surface are at 300 K, without spin–orbit coupling. The plasma frequency is Drude's, unscreened. All electrons are taken to have one mean free path λ, which isn't calculated. Correlations that make electrons heavier are left out."], "values": {"plasma_frequency_eV": 5.48, "rms_fermi_velocity_1e5_m_per_s": 7.75, "resistivity_times_mean_free_path_1e-16_ohm_m2": 13.2, "lowest_plasma_frequency_eV": 3.94, "highest_plasma_frequency_eV": 6.1, "resistivity_times_mean_free_path_along_best_axis_1e-16_ohm_m2": 11.0, "resistivity_times_mean_free_path_along_worst_axis_1e-16_ohm_m2": 22.2}, "structure": {"cell": {"a": 4.592, "c": 13.229}, "sites": [["Sc", "2a", 0, 0, 0], ["Pd", "8g", 0, 0.5, 0.125], ["In", "2b", 0, 0, 0.5], ["In", "4e", 0, 0, 0.2504]], "relaxed_in": "r²SCAN", "starting_structure": "a calculated one from the Alexandria database"}, "ground_state": {"method": "r²SCAN", "program": "dft", "energy_above_hull_meV_per_atom": 0, "magnetic_order": "none"}, "notes_on_the_results": {"notes": ["The plasma frequency is 6.10 eV in the ab plane and 3.94 along c, with a root mean square of 5.48. On their own k-mesh, these sums have 0.33 states per eV and atom at the Fermi level.", "The resistivity times λ is 11.0 × 10⁻¹⁶ Ω m² in the ab plane and 22.2 along c, with a harmonic mean of 13.2."]}, "run_times": {"this_property": ["r²SCAN single point with band energies, 2 runs (8 atoms, 288 k-points): 10 s (bands at 60 k-points) and 10 s (bands at 153 k-points) on 4 vCPUs (AMD EPYC).", "r²SCAN single point with band energies, 3 runs (8 atoms, 288 k-points): from 9 s (bands at 338 k-points) to 13 s (bands at 320 k-points) on 16 vCPUs (AMD EPYC), summing to 35 s.", "BoltzTraP2, band interpolation and Boltzmann transport, 3 runs (8 atoms, 5 bands): from 10 s (153 irreducible k-points) to 15 s (338 irreducible k-points) on 4 vCPUs (AMD EPYC), summing to 37 s.", "Together these used 13 vCPU-minutes."]}}